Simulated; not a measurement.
{"formula": "SrUO2(SeO3)2", "space_group": "P-1", "property": "Bader charges", "method": {"name": "r²SCAN, with Bader's analysis of the density", "program": "our DFT code", "known_error": "In our tests on over 100 crystals, our DFT code's and VASP's mean charges of an element differed by 0.01 e in the median, and by about 0.3 e at most, in perchlorates, where our DFT code's match a calculation with all the electrons."}, "notes": ["Sites are numbered by element in the order of the structure's list, and are given only where an element's atoms differ by 0.05 e or more.", "A Bader charge is not an oxidation state: in a salt it's usually smaller, and in an alloy it also counts how the atoms share the space.", "Our own script averages the atoms' charges, and gives any maximum of the density on a bond between two like atoms of a non-metal or metalloid to those atoms.", "The values leave out spin–orbit coupling.", "The remaining notes are on the crystal's structure and ground state.", "Where empty 5f levels set the gap, that in r²SCAN can be far narrower than a hybrid functional's, and we haven't tested it against measurement.", "With spin–orbit coupling a gap in r²SCAN is usually too narrow, so it needn't be nearer the real one than the gap without."], "structure": {"cell": {"a": 5.713, "b": 6.804, "c": 11.316, "alpha": 104.49, "beta": 93.83, "gamma": 109.58}, "sites": [["Sr", "2i", 0.1671, 0.2511, 0.4385], ["U", "2i", 0.3326, 0.7382, 0.8361], ["Se", "2i", 0.1953, 0.1892, 0.8762], ["Se", "2i", 0.2282, 0.6945, 0.342], ["O", "2i", 0.0583, 0.5177, 0.6562], ["O", "2i", 0.0628, 0.6643, 0.909], ["O", "2i", 0.1818, 0.9814, 0.7514], ["O", "2i", 0.1784, 0.8961, 0.4434], ["O", "2i", 0.3814, 0.4143, 0.8426], ["O", "2i", 0.402, 0.1336, 0.9695], ["O", "2i", 0.4005, 0.1888, 0.2428], ["O", "2i", 0.422, 0.6246, 0.4257]], "relaxed_in": "r²SCAN", "starting_structure": "a measured one from the Crystallography Open Database"}, "values": {"mean_charges_e": {"Sr": 1.69, "U": 3.08, "Se": 2.09, "O": -1.12}, "charges_of_unlike_sites_e": {"O1": -1.18, "O2": -0.91, "O3": -1.17, "O4": -1.21, "O5": -1.12, "O6": -1.16, "O7": -0.99, "O8": -1.2}, "mean_basin_volumes_Å3": {"Sr": 16.6, "U": 14.8, "Se": 16.9, "O": 16.5}}, "ground_state": {"method": "r²SCAN", "program": "our DFT code", "energy_above_hull_meV_per_atom": 0, "magnetic_order": "none"}, "run_times": {"this_property": ["Our DFT code, r²SCAN single point with Bader charges (24 atoms, 120 k-points): 30 s on 16 vCPUs (AMD EPYC)."]}}